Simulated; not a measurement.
{"formula": "SnS", "space_group": "P-1", "property": "Seebeck coefficient against doping and temperature", "of": {"carriers": "electrons"}, "method": {"name": "Boltzmann equation at a constant relaxation time, on r²SCAN's bands with spin–orbit coupling and without rVV10", "program": "The DFT code and BoltzTraP2 26.3.1", "known_error": "In our tests on 18 doped crystals with gaps under 1 eV in r²SCAN, it missed 76 measured coefficients by 24 μV/K in the median, and nine in ten by under 100."}, "notes": ["BoltzTraP2 interpolated the bands from 630 k-points that symmetry leaves distinct, and misses further points near the edges by about 5 meV.", "Each mass is that of one parabolic band with as many electrons and the same conductivity or Seebeck coefficient. Those are of the electrons alone, and count the undoped crystal's own among them.", "The values without an axis are for grains of all orientations side by side. In so low a symmetry the axes are the conductivity's principal ones, which are found anew at each doping and temperature.", "While one sign of carrier conducts, the coefficient depends on how the relaxation time changes with energy, and not on its length. The second set of values has scattering in proportion to the density of states, which in doped crystals missed measurements by more, nearly always falling short, and sometimes had the wrong sign.", "Doping only moves the Fermi level in the static crystal's bands, which is crude at 10²¹ per cm³. Phonon drag and polarons are left out, and whether the crystal can be so doped or so heated isn't calculated."], "caution": "Some of these results are doubtful; see the notes after them.", "values": {"net_doping_per_cm3": [1e+18, 1e+19, 1e+20, 1e+21], "seebeck_coefficient_microvolt_per_K": {"300 K": [-367, -180, -52, null], "600 K": [-457, -264, -105, null], "900 K": [-425, -324, -158, null]}, "seebeck_coefficient_with_scattering_by_density_of_states_microvolt_per_K": {"300 K": [-320, -141, -31, null], "600 K": [-408, -216, -59, null], "900 K": [-417, -261, -86, null]}, "seebeck_coefficient_by_axis_microvolt_per_K": {"best conducting": {"300 K": [-367, -180, -52, null], "600 K": [-456, -262, -101, null], "900 K": [-487, -319, -147, null]}, "second": {"300 K": [-367, -180, -52, null], "600 K": [-459, -268, -120, null], "900 K": [-177, -343, -194, null]}, "third": {"300 K": [-370, -183, -54, null], "600 K": [-463, -271, -118, null], "900 K": [-332, -345, -192, null]}}, "conductivity_over_relaxation_time_1e18_per_ohm_m_s": {"300 K": [0.13, 1.3, 12, null], "600 K": [0.12, 1.2, 12, null], "900 K": [0.15, 1.2, 11, null]}, "conductivity_over_relaxation_time_by_axis_1e18_per_ohm_m_s": {"best conducting": {"300 K": [0.3, 3.0, 28, null], "600 K": [0.3, 2.9, 28, null], "900 K": [0.33, 2.8, 26, null]}, "second": {"300 K": [0.042, 0.42, 3.9, null], "600 K": [0.041, 0.41, 4.0, null], "900 K": [0.065, 0.42, 4.3, null]}, "third": {"300 K": [0.032, 0.32, 3.1, null], "600 K": [0.032, 0.32, 3.2, null], "900 K": [0.046, 0.33, 3.4, null]}}, "undoped_seebeck_coefficient_microvolt_per_K": {"600 K": -168, "900 K": -168}, "undoped_seebeck_coefficient_with_scattering_by_density_of_states_microvolt_per_K": {"600 K": -444, "900 K": -360}, "undoped_seebeck_coefficient_by_axis_microvolt_per_K": {"best conducting": {"600 K": -649, "900 K": -486}, "second": {"600 K": 522, "900 K": 346}, "third": {"600 K": 189, "900 K": 71}}, "undoped_conductivity_over_relaxation_time_1e18_per_ohm_m_s": {"600 K": 0.0036, "900 K": 0.077}, "undoped_conductivity_over_relaxation_time_by_axis_1e18_per_ohm_m_s": {"best conducting": {"600 K": 0.0059, "900 K": 0.13}, "second": {"600 K": 0.0033, "900 K": 0.067}, "third": {"600 K": 0.0015, "900 K": 0.032}}, "undoped_carriers_of_each_sign_per_cm3": {"600 K": 1.8e+16, "900 K": 4.3e+17}, "fermi_level_above_the_conduction_band_bottom_eV": {"300 K": [-0.04, 0.03, 0.2, null], "600 K": [-0.15, -0.02, 0.19, null], "900 K": [-0.26, -0.08, 0.16, null]}, "conductivity_mass_in_electron_masses": {"300 K": [0.22, 0.22, 0.24, null], "600 K": [0.23, 0.23, 0.24, null], "900 K": [0.24, 0.24, 0.25, null]}, "seebeck_mass_in_electron_masses": {"300 K": [0.37, 0.37, 0.38, null], "600 K": [0.38, 0.38, 0.41, null], "900 K": [0.41, 0.42, 0.47, null]}, "highest_power_factor_over_relaxation_time_1e10_W_per_m_K2_s": {"300 K": 9.3, "600 K": 29, "900 K": 51}, "doping_at_that_power_factor_per_cm3": {"300 K": 6e+20, "600 K": 6e+20, "900 K": 7e+20}, "seebeck_coefficient_at_that_power_factor_microvolt_per_K": {"300 K": -39, "600 K": -68, "900 K": -92}, "with_a_coefficient_of_at_least_100_microvolt_per_K": {"highest_power_factor_over_relaxation_time_1e10_W_per_m_K2_s": {"300 K": 4.3, "600 K": 13, "900 K": 49}, "doping_at_that_power_factor_per_cm3": {"300 K": 2e+19, "600 K": 1e+20, "900 K": 5e+20}, "seebeck_coefficient_at_that_power_factor_microvolt_per_K": {"300 K": -136, "600 K": -101, "900 K": -101}}, "gap_of_these_bands_eV": 0.75}, "structure": {"cell": {"a": 5.819, "b": 5.918, "c": 6.058, "alpha": 77.24, "beta": 77.13, "gamma": 89.79}, "sites": [["Sn", "2i", 0.2207, 0.4695, 0.2477], ["Sn", "2i", 0.2765, 0.0718, 0.7425], ["S", "2i", 0.2009, 0.9203, 0.1925], ["S", "2i", 0.3005, 0.5074, 0.804]], "relaxed_in": "r²SCAN+rVV10", "starting_structure": "a calculated one from the Alexandria database"}, "ground_state": {"method": "r²SCAN+rVV10", "program": "dft", "energy_above_hull_meV_per_atom": 17, "magnetic_order": "none"}, "notes_on_the_results": {"notes": ["The undoped crystal's own electrons and holes change the coefficient by 10 μV/K or more up to 10¹⁸ per cm³ at 900 K, and the second set's often at heavier doping and lower temperature too. Those values hang on the gap, and on giving electrons and holes the same relaxation time. r²SCAN usually makes a gap too narrow. HSE06 gives these bands a gap of 0.99 eV.", "The bands have a gap of 0.75 eV, against a gap of 0.77 eV without spin–orbit coupling.", "Within 0.3 eV of their bottom, the conduction bands have minima at the zone-boundary point k = (0, 0, 0.5) (one valley). Here k is in the reciprocal axes of the conventional cell. Valleys with a barrier of under 15 meV between them count as one.", "The undoped values hang on the gap, and the coefficient above all on the assumption that electrons and holes have the same relaxation time. At 600 K they hold only for a perfect crystal, since a real one's defects can outnumber so few carriers. At 300 K the gap is too wide for the sums to give them.", "A null Seebeck coefficient at one doping is where the Fermi level would lie over 0.5 eV beyond the gap, which wasn't calculated.", "The highest power factor is sought among the dopings of 10¹⁷ to 10²¹ per cm³ that give the coefficient the carriers' own sign, and leave the Fermi level within 0.5 eV of the gap. At 300 and 600 K it is still rising at one of those limits. At 300, 600 and 900 K its coefficient is under 100 μV/K in size, so the carriers' own conduction of heat would leave a poor thermoelectric.", "The remaining notes are on the crystal's structure and ground state.", "The crystal lies 17 meV per atom above another structure of this formula, a measured one (COD 8104281) in space group Pnma.", "At its size, the gap in r²SCAN+rVV10 is typically 20 to 40% too narrow, by our tests, and can be under half the real one."]}, "run_times": {"this_property": ["r²SCAN single point, 2 runs (8 atoms): 10 s (48 k-points) and 15 s (200 k-points) on 4 vCPUs (AMD EPYC).", "r²SCAN single point with band energies (8 atoms, 48 k-points, bands at 191 k-points): 9 s on 16 vCPUs (AMD EPYC).", "r²SCAN single point with band energies, 2 runs (8 atoms, 48 k-points): 11 s (bands at 30 k-points) and 14 s (bands at 75 k-points) on 4 vCPUs (AMD EPYC).", "r²SCAN+SOC single point with band energies, 3 runs (8 atoms, 48 k-points): from 41 s (bands at 266 k-points) to 47 s (bands at 303 k-points) on 16 vCPUs (Intel Xeon), summing to 2.2 min.", "BoltzTraP2, band interpolation and Boltzmann transport (8 atoms, 7 bands, 630 irreducible k-points): 6 s on 4 vCPUs (AMD EPYC).", "BoltzTraP2, band interpolation and search for valleys (8 atoms, 7 bands, 630 irreducible k-points): 4 s on 4 vCPUs (AMD EPYC).", "Together these used 42 vCPU-minutes."]}}